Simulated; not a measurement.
{"film": "amorphous In–Ga oxide (In:Ga = 2:1)", "defect": "none", "method": "Plane-wave PAW DFT in VASP 6.6.1, with the potentials In_d, Ga_d_GW, Zn, O and H, at 450 eV, in a periodic amorphous cell of about 72 metal atoms, made self-consistent at the one k-point (¼, ¼, ¼). Each run begins with a rough one in PBEsol, which in a charged cell gives a BRMIX warning, as it starts from neutral atoms. Every run is a single point at a structure that r²SCAN relaxed in our DFT code, in a cell that a learned potential had quenched. r²SCAN and LAK are meta-GGAs, and HSE06 is a screened hybrid. A quadrupole coupling, as NMR sees it, is C_Q = eQV_zz/h, where V_zz is the largest principal value in size of the electric field gradient at the nucleus, with the atoms at rest and no spin. η is that tensor's asymmetry, from 0 to 1, and near 1 the sign of C_Q means little. Q is 2.85783 for ²H, −25.58 for ¹⁷O, 772 for ¹¹⁵In, 107 for ⁷¹Ga and 122 for ⁶⁷Zn, in mb (Pyykkö, Mol. Phys. 116, 1328, 2018), the last good to 8%. The cores are frozen, so their polarisation is left out. Semicore r²SCAN frees the s and p shells under the metals' d shells, with their _sv_GW potentials at 520 eV. In, Ga and Zn count as bonded to O within 2.65, 2.35 and 2.5 Å, and to H within 2.45, 2.2 and 2.25, and H to O within 1.3.", "film's_making": "The film is modelled by 8 cubic, periodic and stoichiometric cells of 180 atoms, with no surface and no hydrogen of their own. A learned potential cooled each from a melt, at 10 K/ps from 1,900 to 700 K, at no pressure. r²SCAN relaxed the cells to zero pressure, though a cube keeps a shear stress of about 1 GPa, and aged them: it put a vacancy (neutral, and +2) or a proton at each O, or a hydride beside each metal atom, relaxed, undid that and relaxed again, and kept any form that was over 0.04 eV lower with no O–O or metal–metal bond. A wider search can still find lower ones. A sputtered or ALD film isn't made so, and its structure may differ.", "known_errors": "Against PySCF's r²SCAN with all electrons in 11 small molecules, the gradients at In, Ga and Zn were on average 10 to 12% too small with the usual potentials, and 2 to 4% with semicore ones, which free the next s and p shells. With either they were about 4% too small at O, and 3% too large at H. In four cells of amorphous InGaZnO₄, semicore potentials raised In's by 10%, Ga's by 9% and Zn's by 4%. No value here is corrected for that. In five defects' cells with the usual potentials, a cutoff of 600 eV or four k-points moved an element's in r²SCAN by under 1% on average. No larger cell was tried, and no second code has repeated a film.", "lab_check": "Against seven measured couplings of Zn, Ga and O in crystalline oxides and hydroxides, r²SCAN's median miss was 20%, which misses our bar of 15%, LAK's 20% and HSE06's 18%. r²SCAN's were 20 to 26% too small at three Ga, 43% at the one Zn, and up to 17% too large at three O. With semicore potentials, which we tried afterwards, its median miss was 18%. We found none at In or H, or in a film.", "summary_of": "Quadrupole couplings", "density_g/cm³": 6.44, "cells": 8, "the mean size of ¹¹⁵In's C_Q over a cell's atoms, in MHz": {"values": 8, "mean": {"r²SCAN": 203, "LAK": 202, "HSE06": 214, "semicore r²SCAN": 220}, "standard_deviation": {"r²SCAN": 10, "LAK": 10, "HSE06": 10, "semicore r²SCAN": 10}, "least": {"r²SCAN": 190, "LAK": 188, "HSE06": 200, "semicore r²SCAN": 208}, "most": {"r²SCAN": 217, "LAK": 215, "HSE06": 228, "semicore r²SCAN": 234}}, "the mean size of ¹⁷O's C_Q over a cell's atoms, in MHz": {"values": 8, "mean": {"r²SCAN": 3.56, "LAK": 3.33, "HSE06": 3.72, "semicore r²SCAN": 3.56}, "standard_deviation": {"r²SCAN": 0.2, "LAK": 0.18, "HSE06": 0.21, "semicore r²SCAN": 0.2}, "least": {"r²SCAN": 3.38, "LAK": 3.17, "HSE06": 3.53, "semicore r²SCAN": 3.38}, "most": {"r²SCAN": 3.9, "LAK": 3.64, "HSE06": 4.07, "semicore r²SCAN": 3.9}}, "the mean size of ⁷¹Ga's C_Q over a cell's atoms, in MHz": {"values": 8, "mean": {"r²SCAN": 17.5, "LAK": 17.7, "HSE06": 18.2, "semicore r²SCAN": 19.1}, "standard_deviation": {"r²SCAN": 1.5, "LAK": 1.5, "HSE06": 1.5, "semicore r²SCAN": 1.6}, "least": {"r²SCAN": 15.0, "LAK": 15.1, "HSE06": 15.5, "semicore r²SCAN": 16.2}, "most": {"r²SCAN": 19.4, "LAK": 19.5, "HSE06": 20.0, "semicore r²SCAN": 21.1}}}